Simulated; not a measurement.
{"formula": "KYSiS4", "space_group": "P2_1", "property": "Seebeck coefficient against doping and temperature", "of": {"carriers": "electrons"}, "method": {"name": "Boltzmann equation at a constant relaxation time, on HSE06's bands with spin–orbit coupling, as our own script fitted them to its levels and r²SCAN's", "program": "The DFT code and BoltzTraP2 26.3.1", "known_error": "In our only tests with gaps over 1 eV in r²SCAN, on three oxides and TiCoSb, whose gaps reach 2.2 eV, it fell short of all 14 measured coefficients, typically by a third."}, "notes": ["BoltzTraP2 interpolated the bands from 247 k-points that symmetry leaves distinct, and misses further points near the edges by about 1 meV.", "Each mass is that of one parabolic band with as many electrons and the same conductivity or Seebeck coefficient.", "While one sign of carrier conducts, the coefficient depends on how the relaxation time changes with energy, and not on its length. The second set of values has scattering in proportion to the density of states, which in doped crystals missed measurements by more, nearly always falling short, and sometimes had the wrong sign.", "The highest power factor is sought among the dopings of 10¹⁷ to 10²¹ per cm³ that give the coefficient the carriers' own sign, and leave the Fermi level within 0.5 eV of the gap.", "Doping only moves the Fermi level in the static crystal's bands, which is crude at 10²¹ per cm³. Phonon drag and polarons are left out, and whether the crystal can be so doped or so heated isn't calculated.", "The remaining notes are on the crystal's structure and ground state.", "The gap in r²SCAN is typically 20 to 30% too narrow, by our tests."], "caution": "Some of these results are doubtful; see the notes after them.", "structure": {"cell": {"a": 6.408, "b": 6.622, "c": 8.594, "beta": 107.49}, "sites": [["K", "2a", 0.232, 0, 0.4353], ["Y", "2a", 0.2702, 0.0217, 0.9499], ["Si", "2a", 0.2785, 0.4846, 0.1751], ["S", "2a", 0.0791, 0.4311, 0.9324], ["S", "2a", 0.0816, 0.4856, 0.3308], ["S", "2a", 0.4759, 0.7489, 0.2018], ["S", "2a", 0.4814, 0.7526, 0.7783]], "relaxed_in": "r²SCAN", "starting_structure": "a calculated one from the Materials Project"}, "values": {"net_doping_per_cm3": [1e+18, 1e+19, 1e+20, 1e+21], "seebeck_coefficient_microvolt_per_K": {"300 K": [-578, -380, -185, -26], "600 K": [-640, -442, -244, -64], "900 K": [-678, -480, -282, -98]}, "seebeck_coefficient_with_scattering_by_density_of_states_microvolt_per_K": {"300 K": [-550, -353, -166, 9], "600 K": [-615, -416, -219, -22], "900 K": [-647, -449, -250, -54]}, "seebeck_coefficient_by_axis_microvolt_per_K": {"best conducting": {"300 K": [-582, -384, -190, -43], "600 K": [-654, -455, -259, -88], "900 K": [-698, -500, -302, -120]}, "second": {"300 K": [-576, -378, -183, 2], "600 K": [-626, -427, -228, -13], "900 K": [-650, -451, -251, -41]}, "third": {"300 K": [-554, -355, -159, 10], "600 K": [-606, -407, -209, -17], "900 K": [-642, -444, -246, -67]}}, "conductivity_over_relaxation_time_1e18_per_ohm_m_s": {"300 K": [0.02, 0.2, 2.0, 15], "600 K": [0.018, 0.18, 1.8, 13], "900 K": [0.015, 0.15, 1.5, 11]}, "conductivity_over_relaxation_time_by_axis_1e18_per_ohm_m_s": {"best conducting": {"300 K": [0.032, 0.32, 3.2, 28], "600 K": [0.03, 0.3, 3.0, 26], "900 K": [0.027, 0.27, 2.7, 23]}, "second": {"300 K": [0.025, 0.25, 2.4, 14], "600 K": [0.021, 0.21, 2.0, 11], "900 K": [0.016, 0.16, 1.5, 8.7]}, "third": {"300 K": [0.0042, 0.041, 0.38, 1.4], "600 K": [0.0029, 0.029, 0.27, 1.2], "900 K": [0.0021, 0.021, 0.19, 1.1]}}, "fermi_level_above_the_conduction_band_bottom_eV": {"300 K": [-0.11, -0.05, 0.02, 0.19], "600 K": [-0.28, -0.16, -0.03, 0.17], "900 K": [-0.46, -0.28, -0.1, 0.15]}, "conductivity_mass_in_electron_masses": {"300 K": [1.4, 1.4, 1.4, 1.9], "600 K": [1.6, 1.6, 1.6, 2.2], "900 K": [1.9, 1.9, 1.9, 2.6]}, "seebeck_mass_in_electron_masses": {"300 K": [1.9, 1.9, 1.8, 0.88], "600 K": [1.6, 1.6, 1.5, 1.1], "900 K": [1.4, 1.4, 1.4, 1.2]}, "highest_power_factor_over_relaxation_time_1e10_W_per_m_K2_s": {"300 K": 6.9, "600 K": 12, "900 K": 15}, "doping_at_that_power_factor_per_cm3": {"300 K": 1e+20, "600 K": 2e+20, "900 K": 3e+20}, "seebeck_coefficient_at_that_power_factor_microvolt_per_K": {"300 K": -163, "600 K": -179, "900 K": -182}, "gap_of_these_bands_eV": 3.86}, "ground_state": {"method": "r²SCAN", "program": "dft", "energy_above_hull_meV_per_atom": 0, "magnetic_order": "none"}, "notes_on_the_results": {"notes": ["The bands are r²SCAN's, corrected by a fit to HSE06's own levels at 42 k-points. Near the edges the fit misses a point that is left out of it by about 2 meV, on average.", "The bands have a gap of 3.86 eV, against a gap of 3.23 eV in r²SCAN with spin–orbit coupling.", "Within 0.3 eV of their bottom, the conduction bands have minima at the zone-boundary point k = (0.5, 0, 0) (one valley). Here k is in the reciprocal axes of the conventional cell. Valleys with a barrier of under 15 meV between them count as one.", "The values without an axis are for grains of all orientations side by side. In so low a symmetry the axes are the conductivity's principal ones, which are found anew at each doping and temperature. It can conduct under 5% as well along the third as it does at best, so the coefficient there is of little use."]}, "run_times": {"this_property": ["r²SCAN+SOC single point with band energies, 6 runs (14 atoms, 30 k-points): from 16 s (bands at 9 k-points) to 52 s (bands at 72 k-points) on 16 vCPUs, summing to 3.2 min.", "Gaussian-process model of a hybrid's correction to the bands, 3 runs: 2 to 3 s each on 4 vCPUs (AMD EPYC), summing to 7 s.", "HSE06+SOC single point with band energies, 2 runs (14 atoms, 12 k-points, light settings): 2.5 min (bands at 16 k-points) and 6.5 min (bands at 20 k-points) on 16 vCPUs.", "BoltzTraP2, band interpolation and Boltzmann transport (14 atoms, 28 bands, 247 irreducible k-points): 8 s on 4 vCPUs (AMD EPYC).", "BoltzTraP2, band interpolation and search for valleys (14 atoms, 28 bands, 247 irreducible k-points): 3 s on 4 vCPUs (AMD EPYC).", "Together these used 3.2 vCPU-hours."]}}